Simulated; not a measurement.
{"formula": "ZnCo3F8", "space_group": "C222", "property": "piezoelectric response", "method": {"name": "r²SCAN+U (U = 2.3 eV on Co), from the Berry phases and stresses of strained cells, the Born charges and the vibrations at Γ, at 0 K, with those charges from Berry phases, and with the electronic permittivity in HSE06, in its magnetic order and averaged over that order's domains", "program": "dft", "known_error": "In our tests of r²SCAN on three crystals like wurtzite, d₃₃ was 2 to 20% from the measured one, and a soft crystal's coefficients, or those whose electrons' and atoms' parts largely cancel, can be much further off; none of those tests was on a magnet."}, "notes": ["Perturbation theory here doesn't take r²SCAN with spin, so the electronic permittivity, on which k² and g rest in part, is HSE06's. In our tests HSE06's electronic permittivity was 5% below the measured one in MnO, and 7 to 25% below PBEsol+U's in four oxides.", "The coefficients are the independent ones of one structural domain, in Voigt's notation, with x along a and y in the plane of a and b. e is for a held strain, and d for a free crystal. Both change sign in the inverted crystal.", "The remaining notes are on the crystal's structure and ground state.", "In our tests on five chlorides and bromides, the gap in r²SCAN with a U was up to 1.5 eV too narrow. We have tested no fluoride, whose gap may be several eV too narrow.", "r²SCAN+U can choose the wrong magnetic order, or give one to a crystal that really has none."], "caution": "Some of these results are doubtful; see the notes after them.", "structure": {"cell": {"a": 5.436, "b": 9.515, "c": 6.083}, "sites": [["Zn", "2a", 0, 0, 0], ["Co", "2d", 0, 0, 0.5], ["Co", "4k", 0.25, 0.25, 0.2487], ["F", "4g", 0, 0.215, 0], ["F", "4h", 0, 0.2145, 0.5], ["F", "8l", 0.2403, 0.0339, 0.2474]], "relaxed_in": "r²SCAN+U (U = 2.3 eV on Co)", "starting_structure": "a calculated one from the Alexandria database"}, "values": {"largest_longitudinal_e_C_per_m2": 0.03, "largest_longitudinal_d_pC_per_N": 0.7, "largest_shear_d_pC_per_N": 1.8, "size_of_hydrostatic_d_pC_per_N": 0.0, "largest_longitudinal_g_mV_m_per_N": 17.6, "largest_thickness_coupling_k2_percent": 0.0, "largest_shear_thickness_coupling_k2_percent": 0.1, "largest_clamped_film_e31f_C_per_m2": 0.04, "largest_harvesting_figure_GPa": 0.04, "e_C_per_m2": {"e14": 0.03, "e25": 0.03, "e36": 0.02}, "d_pC_per_N": {"d14": 1.8, "d25": 1.1, "d36": 1.0}, "elastic_constants_GPa": {"C11": 77.4, "C12": 38.4, "C13": 50.1, "C22": 79.5, "C23": 42.1, "C33": 129, "C44": 16.0, "C55": 27.1, "C66": 24.2}}, "ground_state": {"method": "r²SCAN+U", "program": "dft", "energy_above_hull_meV_per_atom": 86, "magnetic_order": "ferrimagnetic", "kind_of_order_is_decided_in_this_method": false}, "notes_on_the_results": {"notes": ["The longitudinal e is largest in size along (x, y, z) = (0.58, 0.58, 0.58), at +0.03 C/m². Of that, 0.00 comes from the electrons with the atoms held, and +0.03 from the atoms' shifts.", "A plate's most nearly longitudinal thickness vibration has a coupling k² of under 0.1%, however the plate is cut. A shear thickness vibration's k² is up to 0.1%, with the normal along (x, y, z) = (0.66, 0.75, 0.00). Its motion is along (x, y, z) = (0.00, 0.00, 1.00), with an e of 0.03 C/m² in size and a stiffness at zero field of 20.8 GPa. The static permittivity along that normal is 4.7.", "In a film that its substrate holds in the plane, the transverse coefficient e₃₁,f, which is the charge on its faces for a stretch in the plane, is up to 0.04 C/m² in size, with the film's normal along (x, y, z) = (0.71, 0.55, 0.44). The harvesting figure e₃₁,f²/ε is under 0.1 GPa.", "In size, the largest longitudinal d is 0.7 pC/N, along (x, y, z) = (0.58, 0.58, 0.58). The largest voltage coefficient g of a plate with electrodes on its faces, which is d over the free crystal's permittivity, both along its normal, is 17.6 mV m/N, along (x, y, z) = (0.58, 0.58, 0.57). The largest shear coefficient of any cut is 1.8 pC/N in size, with the field along a, and the shear in the plane normal to the field. The crystal isn't polar, so an equal pressure on all sides gives no polarisation.", "No total e here reaches 0.1 C/m², and two programs' values can differ by 0.02 C/m², so e and the figures that follow from it are rough.", "For comparison, the crystal was relaxed again and calculated wholly in PBEsol, with a U of 3.32 eV on Co. Its volume there is 0.2% smaller. Its gap on the k-mesh is then 3.30 eV. That gives a largest longitudinal e of 0.03 C/m² and d of 0.8 pC/N. That relaxation, and any run in PBEsol with phonons or Berry phases, count in this record's times, but not in its values.", "The remaining notes are on the crystal's structure and ground state.", "The magnetic order is undecided, since the lowest states are too close to rank with confidence."]}, "run_times": {"this_property": ["r²SCAN+U finite-difference Γ-point phonons with their ground state (12 atoms, 60 k-points, spin-polarised): 13 min on 16 vCPUs (Intel Xeon).", "r²SCAN+U single point with Berry-phase polarisation, 6 runs (12 atoms, 100 k-points, spin-polarised): 80 s to 2.5 min each on 4 vCPUs (Intel Xeon), summing to 12 min.", "r²SCAN+U single point with Berry-phase polarisation, 40 runs (12 atoms, 100 k-points, spin-polarised): 15 to 49 s each on 16 vCPUs (Intel Xeon), summing to 19 min.", "HSE06 single point (12 atoms, 16 k-points, spin-polarised): 3.1 min on 16 vCPUs (Intel Xeon).", "HSE06 DFPT permittivity and Born charges with their ground state (12 atoms, 16 k-points, spin-polarised): 14 min on 16 vCPUs (Intel Xeon).", "PBEsol+U single point, 5 runs (12 atoms, spin-polarised): from 10 s (32 k-points, light settings) to 57 s (240 k-points) on 4 vCPUs (Intel Xeon), summing to 2.4 min.", "PBEsol+U search for the lowest filling of the orbitals, 2 runs (12 atoms, 20 k-points, spin-polarised, light settings): 12 s to 2.3 min each on 4 vCPUs (Intel Xeon).", "PBEsol+U relaxation (12 atoms, 60 k-points, spin-polarised, 4 steps): 33 s on 4 vCPUs (Intel Xeon).", "PBEsol+U single point with band energies, 2 runs (12 atoms, 240 k-points, spin-polarised): 41 s (bands at 148 k-points) and 43 s (bands at 20 k-points) on 16 vCPUs.", "PBEsol+U DFPT Γ-point phonons, permittivity and Born charges with their ground state (12 atoms, 60 k-points, spin-polarised): 12 min on 16 vCPUs (Intel Xeon).", "PBEsol+U single point with Berry-phase polarisation, 9 runs (12 atoms, 100 k-points, spin-polarised): 29 to 91 s each on 4 vCPUs (Intel Xeon), summing to 7.1 min.", "Together these used 18 vCPU-hours."]}}